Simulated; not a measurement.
{"formula": "Na2Ag2NpTe4", "space_group": "C2/m", "property": "relaxed structure and formation energy", "method": {"name": "r²SCAN+rVV10", "program": "dft", "known_error": "On compounds of Pa to Cm in our tests, with or without rVV10, it missed over 50 measured formation enthalpies by 0.07 to 0.08 eV per atom and 147 volumes by 2.2% on average."}, "notes": ["A learned potential took the relaxation's first steps, and DFT finished it. No distortion of lower symmetry was looked for, except any that an order of spins or orbitals brings, so the crystal may be unstable against one.", "The values with spin–orbit coupling rest on a further run, with no atom moved and the spins started along c. All the others leave it out. With Pa to Cm we haven't tested the coupling's effect on the formation energy against measurement, and it can differ much between functionals and between programs.", "The hull is built from a list of measured and predicted phases of these elements, in the same method. Most of those were relaxed by a learned potential and then loosely by DFT, which in a few left the potential's cell as it was.", "In our tests the cohesive energies of 22 transition metals missed by 0.4 eV per atom on average, and a compound carries its elements' errors in proportion.", "In our tests the cohesive energies of Th to Cm missed by up to 1 eV per atom.", "A label such as Te1 counts that element's sites, in the structure's order.", "The formation energy is relative to bcc Na, fcc Ag, α-Np and trigonal Te.", "Our list of phases has no other structure of this formula, so none was compared.", "A partly filled 5f shell has several states in r²SCAN, and a calculation can end in one that is up to 0.1 eV per atom above the lowest, with another gap and another ranking of the magnetic orders.", "The moments on neptunium are the spins alone, without the orbital moment, which opposes the spin and is usually as large or larger. The real moments on neptunium, and their order, may be quite different, or they may vanish.", "Neptunium has no stable isotope, so this crystal is radioactive.", "Its gap is called direct or indirect in the zone of the magnetic cell, which is twice as large as the crystal's primitive cell and folds its bands.", "r²SCAN+rVV10 can choose the wrong magnetic order, or give one to a crystal that really has none."], "caution": "Some of these results are doubtful; see the notes after them.", "structure": {"cell": {"a": 15.858, "b": 4.386, "c": 8.135, "beta": 115.06}, "sites": [["Na", "4i", 0.1317, 0, 0.5752], ["Ag", "4i", 0.3131, 0, 0.0063], ["Np", "2a", 0, 0, 0], ["Te", "4i", 0.2107, 0, 0.2311], ["Te", "4i", 0.5023, 0, 0.7367]], "relaxed_in": "r²SCAN+rVV10", "before_relaxation": {"source": "a calculated one from the Alexandria database", "space_group": "C2/m", "cell": {"a": 15.965, "b": 4.417, "c": 8.159, "beta": 114.46}, "sites": [["Na", "4i", 0.1317, 0, 0.5818], ["Ag", "4i", 0.3165, 0, 0.0105], ["Np", "2a", 0, 0, 0], ["Te", "4i", 0.209, 0, 0.2297], ["Te", "4i", 0.4991, 0, 0.7366]]}}, "values": {"formation_energy_eV_per_atom": -0.811, "energy_above_hull_meV_per_atom": 20, "cohesive_energy_eV_per_atom": 3.43, "band_gap_eV": 0.27, "gap_is_direct": false, "least_direct_gap_eV": 0.34, "density_g_per_cm3": 6.54, "volume_Å3_per_atom": 28.47, "magnetic_order": "antiferromagnetic", "kind_of_order_is_decided_in_this_method": true, "net_moment_μB_per_formula_unit": 0.0, "formation_energy_with_spin_orbit_eV_per_atom": -0.801, "band_gap_with_spin_orbit_eV": 0.22, "dimensions_of_bonding": 3, "is_polar": false, "nearest_neighbours_Å": {"Ag–Te": 2.78, "Np–Te": 3.06, "Na–Te": 3.19}, "neighbours": {"Na": "7 Te at 3.19 to 3.61 Å and 1 Ag at 3.47 Å", "Ag": "4 Te (1 at 2.78, 2 at 2.84 and 1 at 2.92 Å), 2 Ag at 2.94 Å and 1 Na at 3.47 Å [AgTe₄ tetrahedron, angles 101 to 119°]", "Np": "6 Te (2 at 3.06 and 4 at 3.08 Å) [NpTe₆ octahedron, angles 85 to 95°]", "Te1": "3 Ag (2 at 2.84 and 1 at 2.92 Å), 1 Np at 3.06 Å and 3 Na (2 at 3.19 and 1 at 3.52 Å)", "Te2": "1 Ag at 2.78 Å, 2 Np at 3.08 Å and 4 Na (2 at 3.35 and 2 at 3.61 Å)"}, "shortest_distances_of_other_pairs_Å": {"Ag–Np": 3.7, "Na–Na": 3.82}, "lowest_mixture_of_other_formulas": [{"formula": "NaAgTe", "space_group": "P4/nmm", "share_of_atoms": 0.444, "formation_energy_eV_per_atom": -0.638, "structure_is_by_analogy": true}, {"formula": "NaNpTe2", "space_group": "R-3m", "share_of_atoms": 0.296, "formation_energy_eV_per_atom": -1.338, "structure_is_from": "Alexandria"}, {"formula": "NpTe3", "space_group": "Cmcm", "share_of_atoms": 0.148, "formation_energy_eV_per_atom": -0.961, "structure_is_from": "the Materials Project"}, {"formula": "Ag2Te", "space_group": "P2_1/c", "share_of_atoms": 0.111, "formation_energy_eV_per_atom": -0.081, "structure_is_from": "the Materials Project"}], "energy_above_that_mixture_meV_per_atom": 20}, "notes_on_the_results": {"notes": ["Through its 7 Te, Na shares faces with 3 Na and 1 Np, edges with 4 Na, 3 Ag and 1 Np, and corners with 7 Ag and 6 Np. Through its 4 Te, Ag shares edges with 3 Na, 2 Ag and 2 Np, and corners with 7 Na, 2 Ag (Ag–Te–Ag 101°) and 1 Np. Through its 6 Te, Np shares faces with 2 Na, edges with 2 Na, 4 Ag and 2 Np, and corners with 12 Na and 2 Ag.", "Against the structure on which the magnetic orders were first compared, the lowest one's relaxation strains the crystal by up to 1.1% and shifts atoms by up to 0.05 Å.", "Spin–orbit coupling changes the gap by at most a third, and on average narrows the direct gaps by under a third of the least one, so the bands are taken not to be inverted by it. Its band edges weren't searched for again with spin–orbit coupling, so its gap with that may be too wide.", "In r²SCAN+rVV10, a gap as narrow as this crystal's is often half the real one, or less."]}, "run_times": {"relaxation_and_ground_state": ["The learned potential PET-OMat, first guess at the structure, which DFT may not use (9 atoms): 10 s on 4 vCPUs (AMD EPYC).", "r²SCAN+rVV10 single point (9 atoms, 48 k-points, spin-polarised): 3.1 min on 4 vCPUs (Intel Xeon).", "r²SCAN+rVV10 single point, 13 runs (spin-polarised): from 20 s (9 atoms, 144 k-points, light settings) to 3.8 min (18 atoms, 72 k-points, light settings) on 16 vCPUs (AMD EPYC), summing to 18 min.", "r²SCAN+rVV10 relaxation, 2 runs (spin-polarised): 5.5 min (9 atoms, 160 k-points, 10 steps) and 6.3 min (18 atoms, 48 k-points, 8 steps) on 16 vCPUs (AMD EPYC).", "r²SCAN+rVV10 single point with band energies, 3 runs (18 atoms, 96 k-points, spin-polarised): from 10 min (bands at 160 k-points) to 13 min (bands at 30 k-points) on 32 vCPUs (Intel Xeon), summing to 34 min.", "r²SCAN+rVV10 single point with band energies (18 atoms, 3×3×3 k-mesh, bands at 13 k-points, spin-polarised): 6.7 min on 16 vCPUs (AMD EPYC).", "r²SCAN+rVV10+SOC single point with band energies (18 atoms, 3×3×3 k-mesh, bands at 13 k-points): 9.1 min on 16 vCPUs (AMD EPYC).", "Together these used 30 vCPU-hours."]}}